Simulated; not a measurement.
{"formula": "Li5CrO4", "space_group": "P2/m", "property": "magnetocrystalline anisotropy and orbital moments", "method": {"name": "r²SCAN with spin–orbit coupling, in the projected form, by second variation", "program": "dft", "known_error": "On insulators with first-row d³ or high-spin d⁵ ions in our tests, it missed the measured anisotropy by up to 0.35 meV per magnetic atom. On eight of those in the DFT code, second variation missed by up to 0.13 meV, which was half of that crystal's measured value, and gave the wrong sign for one with a tiny anisotropy. r²SCAN has no unique form for spins that can tilt. On 60 random magnets with small cells, in the DFT code but with older PAW data and coarser k-meshes, the spin–orbit part in its multicollinear form, which we trust less, differed from the projected form's by a median of 21%, and had the other sign for 6. In the projected form, second variation came within 10% of self-consistent runs for 56 of the 58 of those that had both."}, "notes": ["Spin–orbit coupling is added to the collinear state by second variation. In r²SCAN the spin moments within atomic spheres are Cr ±2.43 μB. This calculation leaves out the U, so its moments and gap differ from the ground state's. Without spin–orbit coupling, and on a rough k-mesh, the gap is about 3.0 eV.", "The anisotropy is for 0 K, and includes the dipolar energy. We haven't tested the orbital moments against measurements.", "The remaining notes are on the crystal's structure and ground state.", "In our tests on oxides, the gap in r²SCAN with a U missed measured ones by 0.5 eV on average, and was about as often too wide as too narrow.", "r²SCAN+U can choose the wrong magnetic order, or give one to a crystal that really has none."], "caution": "Some of these results are doubtful; see the notes after them.", "structure": {"cell": {"a": 5.012, "b": 3.061, "c": 5.273, "beta": 91.38}, "sites": [["Li", "1a", 0, 0, 0], ["Li", "2m", 0.3758, 0, 0.6751], ["Li", "2n", 0.341, 0.5, 0.1511], ["Cr", "1f", 0, 0.5, 0.5], ["O", "2m", 0.2203, 0, 0.3453], ["O", "2n", 0.2442, 0.5, 0.8123]], "relaxed_in": "r²SCAN+U (U = 1 eV on Cr)", "starting_structure": "a calculated one from the Open Quantum Materials Database"}, "values": {"anisotropy_constant_MJ_per_m3": 0.059, "anisotropy_energy_meV_per_magnetic_atom": 0.03, "easy_axis": "[1 0 −0.87]", "hard_axis": "b", "direction_is_clear_of_the_known_error": false, "orbital_moments_μB": {"spins along [1 0 −0.87]": {"Cr": -0.024}, "spins along [0.97 0 1]": {"Cr": -0.024}}}, "ground_state": {"method": "r²SCAN+U", "program": "dft", "energy_above_hull_meV_per_atom": 46, "magnetic_order": "antiferromagnetic"}, "notes_on_the_results": {"notes": ["In the calculated order, spins are opposed in all of the Cr–Cr pairs at 3.06 Å. The real crystal's pattern can be another.", "The easiest direction comes out as [1 0 −0.87]. Spins along [0.97 0 1] cost 0.0300 meV per magnetic atom more, and along b, the hardest, 0.0894. The barrier between the first two is K = 0.059 MJ/m³. K is less than semilocal functionals usually miss by in an insulator, so which direction is easier isn't settled.", "In meV per magnetic atom, the energy along [0.97 0 1] less that along [1 0 −0.87] is made of +0.0323 from spin–orbit coupling in second variation and −0.0023 from the dipolar fields between the atoms (without a sample's shape). Half the change in each element's spin–orbit energy is Li +0.0000, Cr +0.0304, O +0.0017. That splits what two elements cause together equally between them, and would add up to the first part if second order were exact.", "Orbital moments are means over a site's atoms, projected on orthogonalised (Löwdin) atomic orbitals, in second variation, and positive where parallel to the atom's spin.", "The dipolar part is summed over the spin density of the run without spin–orbit coupling. It leaves out each atom's field on itself, taking an atom to be all the points that lie nearest to it. With touching spheres as the atoms, it would be +0.0002 meV per magnetic atom, in place of −0.0023.", "In its projected form, r²SCAN sees the spin density only along the direction that is being tested, so a tilt of the spins away from that direction has no exchange field.", "The finest k-mesh has 400 points, with a smearing of 0.05 eV. The directions are compared by their free energies at that smearing. The PAW data and the cutoff, of 594 eV, are the defaults of the DFT code."]}, "run_times": {"this_property": ["r²SCAN single point (20 atoms, 50 k-points, spin-polarised): 13 s on 4 vCPUs (Intel Xeon).", "NumPy and SciPy, dipolar sum over the spin density: 15 s on 4 vCPUs (Intel Xeon).", "r²SCAN single point with force-theorem magnetic anisotropy, continued from the converged state, 2 runs (20 atoms, 50 k-points, spin-polarised): 44 s and 2.5 min (400-point k-mesh for the non-self-consistent bands) on 4 vCPUs (Intel Xeon).", "Together these used 15 vCPU-minutes."]}}